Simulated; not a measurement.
{"formula": "FrTlCl3", "space_group": "Fm-3m", "property": "refractive index and optical absorption", "method": {"name": "r²SCAN+rVV10 by independent particles, moved to HSE06's gap, without excitons, local fields, phonons or spin–orbit coupling", "program": "dft", "known_error": "In our tests on 54 crystals with direct gaps over 1.2 eV, it missed the refractive index measured below the gap by 3% on average, while Abbe numbers were about a quarter too high, and absorption near the edge was often only half the measured."}, "notes": ["If p, d or f levels of Tl form a band edge, spin–orbit coupling mixes them, which can brighten a weak or forbidden transition, though not one that parity forbids.", "The onsets share the error of HSE06's gap. In our tests on 150 semiconductors to which it gave 1 to 4 eV, HSE06 missed the measured gap by 0.3 eV on average, and was up to about 1 eV too narrow in ionic ones.", "The remaining notes are on the crystal's structure and ground state.", "Nearly all the compounds of Fr from which the hull is built are copies of like elements' compounds, so a missing competing phase is likelier than usual.", "The gap of a halide in r²SCAN+rVV10 is typically 25 to 35% too narrow, by our tests."], "values": {"refractive_index_at_long_wavelengths": 2.08, "electronic_permittivity": 4.32, "refractive_index_at_589_nm": 3.01, "abbe_number": null, "onset_of_direct_absorption_at_1_per_μm_eV": 2.2, "onset_above_band_gap_eV": 0.66, "onset_of_direct_absorption_at_10_per_μm_eV": 2.2, "direct_absorption_at_589_nm_per_μm": 0, "efficiency_of_an_ideal_solar_cell_0.5_μm_thick_by_direct_absorption_percent": 11.9}, "structure": {"cell": {"a": 11.085}, "sites": [["Fr", "8c", 0.25, 0.25, 0.25], ["Tl", "4a", 0, 0, 0], ["Tl", "4b", 0.5, 0.5, 0.5], ["Cl", "24e", 0.2344, 0, 0]], "relaxed_in": "r²SCAN+rVV10", "starting_structure": "a guess, made by putting other elements into another crystal's structure, with its cell estimated from like compounds, by learned potentials and a fit to DFT's volumes"}, "ground_state": {"method": "r²SCAN+rVV10", "program": "dft", "energy_above_hull_meV_per_atom": 5, "magnetic_order": "none"}, "notes_on_the_results": {"notes": ["Every transition is moved up by 0.49 eV, which makes the least direct gap 2.20 eV, as in HSE06. The band gap in HSE06 is 1.55 eV, and without phonons nothing is absorbed between the two.", "The transition across r²SCAN+rVV10's least direct gap, at W, is weak: its Kane energy 2|p|²/m is 0.73 eV, as a mean over polarisations. The first transition at that point whose mean Kane energy is 1 eV or more lies 3.01 eV higher. But absorption is strong just above that gap, so the transition across the least direct gap doesn't describe the edge.", "Up to 9 eV, the mean ε₂, smoothed by 0.1 eV, has peaks of 8.2 at 2.3 eV, 1.9 at 4.1 eV, 3.1 at 5.9 eV and 2.7 at 7.8 eV.", "The index doesn't rise from 656 nm to 486, where it is 2.50 and 1.32, so it has no Abbe number.", "Sunlight (AM1.5G) offers 27.3 mA/cm² above the band gap of 1.55 eV, of which a film 500 nm thick on a mirror, with no reflection at its front, absorbs 10.5 by direct transitions. With only the radiative loss of a perfect absorber with that gap, a film's efficiency would be 11.9%. With so indirect a gap a real film also absorbs with a phonon's help, as silicon does, and could be far more efficient."]}, "run_times": {"this_property": ["HSE06 single point (10 atoms, 4×4×4 k-mesh): 10 s on 16 vCPUs (Intel Xeon).", "r²SCAN+rVV10 single point with independent-particle optics, 2 runs (10 atoms, 4×4×4 k-mesh): 27 s (1 k-point for the optics, 21 empty bands) and 2.7 min (59 empty bands, k·p interpolation between the k-points) on 4 vCPUs (Intel Xeon).", "Together these used 15 vCPU-minutes."]}}